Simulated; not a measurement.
{"material": "amorphous Sb₃₇S₆₃", "family": "infrared chalcogenide glasses", "design": {"base": "S", "second": "Sb", "second_percent": 37, "third": null, "third_percent": 0, "fourth": null, "fourth_percent": 0}, "nominal_atomic_percent": {"S": 63.0, "Sb": 37.0}, "method": "One cell of this glass. A learned potential (a NEP) made a melt of about 100 atoms at 1400 K. The DFT code then cooled it on r²SCAN+rVV10's own forces, from 1200 to 300 K at 14 K/ps under 0.3 GPa, at Γ, with large-core PAW datasets, a cutoff of 300 eV, a smearing of 0.15 eV, steps of 7 fs and a loose convergence of the electrons. It then relaxed the atoms and the volume at 0 K, with its usual datasets. One cell's values scatter about the glass's. The load was chosen to bring six trial glasses near their measured densities when a learned potential cooled them. So fast a quench leaves more disorder than a real glass has, and the composition may really crystallise or unmix. The DFT code calculated the cells in r²SCAN+rVV10 at Γ, without spin. A cell counts as relaxed if no force is over 0.15 eV/Å. A learned potential proposes how the ions follow a strain or a field, and directions in which it slides are pinned. That can leave one cell's modulus a fifth too high. The moduli are Voigt's averages, an upper bound. Neighbours are counted within 0.4 Å of the sum of their covalent radii but not across four-membered rings, and their means are over the atoms. The mean bond length averages each kind of bond's median. The formation energy is from the elements' crystals, in the same build and at the same cutoff but on their own k-meshes, with no correction. The electrons' responses are plain r²SCAN's. ε∞ and the Born charges are by perturbation theory, on a shifted 2×2×2 mesh. The spectrum is the DFT code's, of independent electrons on a 2×2×2 mesh, with the empty bands raised by HSE06's shift. Tauc's line is fitted where α is 100,000 to 400,000 per cm. The index is at 1550 nm, from that spectrum alone. The index leaves out the defects' absorption, below the Tauc gap or under 0.25 eV in r²SCAN. From that cut up to the foot of the range of Tauc's fit, or to 0.2 eV above the cut if that is higher, ε₂ is capped by a curve of Tauc's form, (1 − cut/E)², which is scaled to meet the spectrum there, so that ε₂ falls to zero with no step. That shape is a choice. The cut, and the share of ε₂ that the cap keeps, are the whole glass's. A nearly gapless cell's index can be a fifth from the others'. In plain r²SCAN this cell's gap is 1.61 eV at Γ, but 1.51 eV on the spectrum's mesh, so a gap at Γ overstates its band gap.", "check_against_measurements": "None of these values has been checked against measurements.", "atoms_in_the_cell": {"S": 64, "Sb": 38}, "density_g_per_cm3": 3.874, "youngs_modulus_gpa": null, "mean_coordination": 2.412, "mean_bond_length_angstrom": 2.456, "formation_energy_ev_per_atom": -0.198, "static_dielectric_constant": 16.129, "refractive_index": 2.656, "tauc_gap_ev": 1.931, "bulk_modulus_gpa": null, "shear_modulus_gpa": null, "electronic_dielectric_constant": 7.332, "hse06_gap_between_levels_at_gamma_ev": 2.052, "failures": [], "structure_relaxed_by_dft": {"cubic_cell_side_angstrom": 14.199, "positions_angstrom": {"S": [[2.452, 4.72, 10.792], [13.868, 9.985, 6.506], [7.354, 11.801, 11.323], [4.286, 7.48, 9.718], [7.214, 0.348, 8.698], [13.302, 13.291, 7.416], [9.506, 8.65, 2.715], [13.801, 5.181, 13.322], [13.538, 0.098, 12.875], [10.204, 11.484, 8.961], [4.549, 5.711, 1.512], [4.44, 9.485, 1.684], [7.398, 13.168, 0.747], [1.536, 10.432, 7.241], [6.176, 9.543, 5.158], [8.698, 1.967, 0.925], [1.832, 0.298, 5.311], [4.745, 12.596, 6.466], [2.03, 0.196, 0.673], [9.358, 2.13, 4.447], [7.843, 5.074, 3.005], [10.392, 5.925, 0.486], [10.109, 0.715, 12.336], [7.624, 13.569, 4.366], [7.197, 7.658, 0.058], [2.742, 3.537, 13.993], [2.769, 3.814, 4.743], [11.86, 6.393, 6.131], [13.079, 5.779, 2.588], [6.686, 1.425, 12.102], [14.053, 3.101, 6.438], [9.646, 5.554, 8.105], [0.671, 1.295, 9.646], [4.002, 7.251, 4.453], [12.948, 1.95, 9.988], [3.674, 1.568, 7.999], [4.424, 12.942, 2.858], [4.842, 1.59, 11.25], [6.099, 10.033, 8.646], [12.726, 8.825, 0.474], [9.365, 9.063, 6.668], [0.53, 11.969, 10.413], [5.541, 5.404, 12.316], [6.624, 2.922, 6.076], [10.703, 3.606, 4.928], [10.773, 4.356, 10.932], [6.347, 3.823, 9.529], [10.257, 11.563, 0.505], [12.483, 0.607, 4.447], [13.254, 5.578, 9.533], [11.051, 5.453, 2.37], [0.991, 8.226, 11.026], [5.67, 2.459, 2.534], [4.371, 12.416, 13.299], [13.358, 12.336, 1.734], [1.313, 10.73, 13.557], [6.413, 6.475, 7.003], [12.097, 1.951, 1.432], [0.756, 6.766, 5.511], [8.854, 4.758, 11.573], [1.063, 9.236, 2.868], [9.484, 8.516, 10.549], [1.175, 12.796, 4.413], [4.263, 9.038, 12.73]], "Sb": [[10.907, 9.133, 8.559], [12.977, 7.622, 4.331], [7.29, 11.739, 2.781], [6.508, 11.274, 13.595], [6.891, 11.339, 6.701], [4.914, 14.138, 9.355], [9.633, 10.888, 11.273], [13.093, 12.09, 5.318], [8.143, 2.111, 10.194], [3.402, 9.635, 3.897], [7.033, 3.873, 1.008], [4.818, 3.701, 7.561], [3.406, 5.829, 13.415], [6.088, 7.706, 11.709], [0.981, 8.553, 0.485], [0.963, 3.418, 12.281], [10.52, 0.672, 2.786], [9.43, 6.694, 5.906], [2.053, 5.926, 3.628], [7.601, 6.029, 9.278], [0.681, 2.352, 4.273], [1.342, 12.766, 8.221], [10.165, 11.076, 2.875], [12.256, 6.203, 11.681], [10.62, 2.738, 13.827], [1.325, 6.415, 9.386], [4.588, 0.069, 0.723], [5.971, 7.596, 2.29], [1.376, 13.958, 11.628], [11.97, 14.075, 10.998], [1.612, 12.119, 1.508], [3.086, 9.479, 10.591], [12.64, 11.193, 13.9], [5.25, 0.132, 4.749], [11.853, 2.02, 6.419], [9.594, 8.328, 0.319], [5.777, 4.285, 4.193], [4.91, 8.417, 7.229]]}}, "notes_on_the_results": {"why_null": "Values of youngs_modulus_gpa, bulk_modulus_gpa and shear_modulus_gpa that aren't known to be sound are left out."}, "run_times": ["melt and quench on a learned NEP in LAMMPS, and an anneal on PET-MAD-S 1.6, of which only 4 hot melts are used here, 6 runs (98 to 102 atoms): 1,258 to 1,349 s each on 4 vCPUs (AMD EPYC).", "r²SCAN+rVV10 dynamics in the DFT code, for one of a quench's four stages, 16 runs (98 to 102 atoms): 216 to 320 s each on one H100.", "r²SCAN+rVV10 relaxation, 4 runs (98 to 102 atoms): 42 to 168 s each on 8 vCPUs (AMD EPYC, Intel Xeon).", "r²SCAN optical spectrum and HSE06 levels in the DFT code, 4 runs (98 to 102 atoms): 68 to 128 s each on 16 vCPUs (AMD EPYC, Intel Xeon).", "r²SCAN+rVV10 elastic constants in the DFT code, with the ions' moves proposed by the learned potential PET-MAD-S 1.6, 4 runs (98 to 102 atoms): 133 to 246 s each on 16 vCPUs (AMD EPYC, Intel Xeon).", "r²SCAN response to a field in the DFT code, 4 runs (98 to 102 atoms): 16 to 19 s each on one H100.", "r²SCAN+rVV10 force constants in the DFT code, along moves proposed by the learned potential PET-MAD-S 1.6, 4 runs (98 to 102 atoms): 82 to 216 s each on 16 vCPUs (AMD EPYC, Intel Xeon)."]}